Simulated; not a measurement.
{"formula": "Ni2TaAl", "space_group": "Fm-3m", "property": "relaxed structure and ground state", "method": {"name": "r²SCAN", "program": "ABINIT 10.8.3", "in_general": "The crystal is relaxed with density functional theory in ABINIT, a plane-wave PAW code, using r²SCAN, a meta-GGA functional, with spin. DFT starts from a learned potential's guess (PET-MAD or PET-OMat) where that lies near the starting structure, and from the starting structure too where the guess goes far. A few collinear magnetic orders are tried wherever a moment survives, and the relaxation keeps the starting symmetry unless such an order lowers it. All this is at 0 K, for perfectly ordered crystals, without zero-point energy, spin–orbit coupling, a Hubbard U or long-range dispersion forces. ABINIT's PAW files are the JTH set, which was made with PBE."}, "structure": {"cell": {"a": 5.943}, "sites": [["Ni", "8c", 0.25, 0.25, 0.25], ["Ta", "4a", 0, 0, 0], ["Al", "4b", 0.5, 0.5, 0.5]], "relaxed_in": "r²SCAN", "starting_structure": "a calculated one from the Materials Project", "before_relaxation": {"space_group": "Fm-3m", "cell": {"a": 5.935}, "sites": [["Ni", "8c", 0.25, 0.25, 0.25], ["Ta", "4a", 0, 0, 0], ["Al", "4b", 0.5, 0.5, 0.5]]}}, "values": {"volume_Å3_per_atom": 13.12, "density_g_per_cm3": 10.3, "formation_energy_eV_per_atom": -0.472, "band_gap_eV": 0.0, "magnetic_order": "none"}, "notes_on_the_results": {"notes": ["Relaxed Ni₂TaAl: space group Fm-3m, 4 atoms in the primitive cell, 13.12 Å³ per atom, 10.30 g/cm³", "Neighbours: Ni has 4 Ta at 2.57 Å, 4 Al at 2.57 Å and 6 Ni at 2.97 Å. Ta has 8 Ni at 2.57 Å and 6 Al at 2.97 Å. Al has 8 Ni at 2.57 Å and 6 Ta at 2.97 Å.", "Formation energy: −0.472 eV per atom, from ferromagnetic fcc Ni (space group Fm-3m), bcc Ta (space group Im-3m) and fcc Al (space group Fm-3m).", "Magnetism: no moments. No lower state came from starting with parallel spins.", "Band gap (r²SCAN): none, so it is a metal. The density of states at the Fermi level, averaged over about 0.1 eV, is 0.51 per eV per atom."]}, "run_times": {"this_calculation": ["ABINIT, r²SCAN single point, 4 runs (4 atoms, light settings): from 40 s (432 k-points) to 91 s (432 k-points, spin-polarised) on 16 vCPUs, summing to 4.5 min.", "The learned potential PET-OMat, finite-difference Hessian to precondition DFT's relaxation, 2 runs (4 atoms): 9 to 10 s each on 4 vCPUs (Intel Xeon).", "ABINIT, r²SCAN relaxation, 2 runs (4 atoms, 2 steps): 80 s (7×7×7 k-mesh) and 3.1 min (13×13×13 k-mesh) on 16 vCPUs (AMD EPYC).", "ABINIT, r²SCAN single point with band energies (4 atoms, 1,024 k-points, bands at 83 k-points): 90 s on 16 vCPUs (Intel Xeon).", "Together these used 2.8 vCPU-hours."]}}